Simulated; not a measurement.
{"formula": "Pa4NpO10", "space_group": "R-3m", "property": "Mössbauer parameters", "of": {"nucleus": "237Np"}, "method": {"name": "r²SCAN", "program": "dft", "known_error": "In our tests its isomer shifts missed 6 measured ones by 6 mm/s on average, of a range of 92."}, "notes": ["The parameters are for atoms at rest. They are calculated with harder PAW data than usual. Velocities are for the γ ray of 59.54 keV.", "The isomer shift is against NpAl₂, from the density at the nucleus by a straight line that is fitted to the measured shifts of 6 sites. So few sites, of which only one is in a metal, make the known error itself unsure. The one of Np(VI) was missed by 16 mm/s when it was left out of the fit. We haven't compared this nucleus's calculated couplings with measured ones.", "Spin–orbit coupling is left out, which can move the gradients at and beside Pa and Np. In our tests it moved some heavy elements' by next to nothing, and Bi's in Bi₂Se₃ by over half.", "The remaining notes are on the crystal's structure and ground state.", "Few compounds of Pa have been made, so a missing competing phase is likelier than usual.", "A partly filled 5f shell has several states in r²SCAN, and a calculation can end in one that is up to 0.1 eV per atom above the lowest, with another gap and another ranking of the magnetic orders.", "The ground state's moments on protactinium and neptunium are the spins alone, without the orbital moments that spin–orbit coupling brings. The real moments on protactinium and neptunium, and their order, may be quite different, or they may vanish.", "r²SCAN can give a metal moments that are too large, or that the real one lacks, and can choose the wrong order."], "caution": "Some of these results are doubtful; see the notes after them.", "structure": {"cell": {"a": 3.881, "c": 47.195}, "sites": [["Pa", "6c", 0, 0, 0.2001], ["Pa", "6c", 0, 0, 0.3996], ["Np", "3a", 0, 0, 0], ["O", "6c", 0, 0, 0.0529], ["O", "6c", 0, 0, 0.1501], ["O", "6c", 0, 0, 0.2491], ["O", "6c", 0, 0, 0.353], ["O", "6c", 0, 0, 0.4505]], "relaxed_in": "r²SCAN", "starting_structure": "a calculated one from the Alexandria database"}, "values": {"sites": {"Np": {"isomer_shift_mm_per_s": 25, "quadrupole_coupling_mm_per_s": null}}}, "ground_state": {"method": "r²SCAN", "program": "dft", "energy_above_hull_meV_per_atom": 14, "magnetic_order": "ferromagnetic", "kind_of_order_is_decided_in_this_method": false}, "notes_on_the_results": {"notes": ["At Np the quadrupole coupling comes out as 12.67 mm/s in size. That isn't given as a value, since a coarser mesh of k-points changes it by 15.72 mm/s.", "No quadrupole coupling is given as a value, since the f shell may be partly filled, and this calculation can't be relied on for which of its orbitals are filled.", "No hyperfine field is given, since at Np it usually comes mostly from the 5f electrons' orbital moment, which needs spin–orbit coupling.", "The remaining notes are on the crystal's structure and ground state.", "The crystal lies 14 meV per atom above another structure of this formula, one built by analogy in space group C2/m.", "A distortion to a lower symmetry strains the crystal by up to 0.2%, which is averaged out in the structure that is given.", "r²SCAN puts the filled 5f levels of protactinium and neptunium too high and the empty ones too low, which can close a gap, and then makes its magnetic order unreliable. Such salts are usually insulators, so the real crystal may well have a gap."]}, "run_times": {"this_property": ["r²SCAN single point with electric field gradients, with its SCF unconverged (30 atoms, 264 k-points, spin-polarised, 800 eV cutoff): 37 min on 32 vCPUs (Intel Xeon).", "r²SCAN single point with electric field gradients, with its SCF unconverged (30 atoms, 140 k-points, spin-polarised, 800 eV cutoff): 46 min on 16 vCPUs (Intel Xeon).", "r²SCAN single point with electric field gradients, 2 runs (30 atoms, spin-polarised, 800 eV cutoff): 70 min (264 k-points) and 1.9 h (140 k-points) on 32 vCPUs (Intel Xeon).", "Together these used 131 vCPU-hours."]}}